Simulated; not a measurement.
{"formula": "Mg2NbN3", "space_group": "C2/c", "property": "point defect", "of": {"defect": "O on N's site", "site": ["N", "4e", 0, 0.0995, 0.25]}, "method": {"name": "r²SCAN supercell at one k-point, searched from several starting structures in PBEsol, corrected for its size, and set against HSE06's band edges", "program": "VASP 6.6.1, with our DFT code for the band edges and the permittivity, and pydefect 0.10.1 for the correction"}, "notes": ["Charges from +1 to −1 were calculated, in a supercell of 72 atoms whose images lie 9.5 Å apart. There, at one mean-value k-point, away from Γ, VASP relaxed eleven defect structures with PBEsol, and then, with r²SCAN, the best at each charge that the defect held. A relaxation stops, often at its first step in the second functional, once it is predicted to gain under 4 meV more in the first or 8 meV in the second, and that gain is counted. One that runs out of steps may have up to 50 meV left. The size correction (after Kumagai and Oba) uses a static permittivity of 11 to 76 by axis. Of two sites it is on the one that is lowest at a charge of +1, by 0.19 eV in PBEsol. Its other charges were started only there, and on another site its levels may differ.", "Only the nearest neighbours are listed, so longer bonds may be left out.", "The remaining notes are on the crystal's structure and ground state.", "The gap in r²SCAN is typically 20 to 30% too narrow, by our tests."], "caution": "Some of these results are doubtful; see the notes after them.", "structure": {"cell": {"a": 9.485, "b": 6.153, "c": 5.7, "beta": 117.83}, "sites": [["Mg", "8f", 0.1649, 0.0806, 0.0772], ["Nb", "4e", 0, 0.4106, 0.25], ["N", "4e", 0, 0.0995, 0.25], ["N", "8f", 0.1563, 0.4303, 0.0736]], "relaxed_in": "r²SCAN", "starting_structure": "a calculated one from the Materials Project"}, "values": {"host_band_gap_eV": 2.31, "stable_charges": [1, 0], "further_charges_may_be_stable": true, "transition_levels": [{"charges": "+1/0", "above_valence_band_eV": 2.29, "below_conduction_band_eV": 0.02, "kind": "shallow donor"}], "formation_energy_with_fermi_level_at_valence_band_top_eV": {"+1": -0.91, "0": 1.37}, "formation_energy_with_fermi_level_in_mid_gap_eV": 0.24, "growth_for_these_energies": {"favours_the_defect": "most", "chemical_potentials_from_elements_at_0_K_eV": {"O": -4.77, "N": -1.03}, "in_equilibrium_with": ["solid MgNb₂N₃ from our own calculations", "solid MgO from the Materials Project"]}}, "ground_state": {"method": "r²SCAN", "program": "our DFT code", "energy_above_hull_meV_per_atom": 0, "magnetic_order": "none"}, "notes_on_the_results": {"notes": ["Aligned by the mean electrostatic potential, HSE06's valence-band top lies 0.48 eV below r²SCAN's, and its conduction-band bottom 0.25 eV above r²SCAN's, whose gap is 1.58 eV with the supercell's settings. Unless it is said below, a deep level stays put while those edges move, so its depth changes by that edge's shift.", "The level (+1/0) is shallow: no deeper state of its electron was found by a search that began in PBEsol, and a hydrogen-like model with a calculated band mass of 0.64 free-electron masses binds it by roughly 0.02 eV.", "At a charge of +1, it has 1 Nb at 2.03 Å and 4 Mg at 2.09 to 2.26 Å, where N had 1 Nb at 1.91 Å and 4 Mg at 2.10 to 2.21 Å.", "At a charge of −1 the extra electrons spread widely from each of the search's usual starting structures that settled in PBEsol, whose conduction band lies too low. So four distorted starting structures were relaxed again at a k-point where that band lies 0.45 eV higher. None gave a settled structure with those electrons localised in the gap. A DX centre isn't ruled out.", "N₂ and O₂ are taken as no richer than at 1000 K and 1 bar, and all else is at 0 K. With the Fermi level less than 0.91 eV above the valence-band top its energy is below zero, so it would form until it had pushed the Fermi level back."], "on_the_method": {"known_error": "Twenty donors' levels were 0.15 eV from measured ones on average, but the seven deeper than 0.1 eV were 0.4 off and the worst 1.4; formation energies were 0.5 eV off for Schottky and Frenkel pairs, nearly all in halides, and a like calculation of neutral oxygen vacancies was 0.8 eV off."}}, "run_times": {"this_property": ["Our DFT code, r²SCAN single point (12 atoms, 60 k-points): 6 s on 4 vCPUs (Intel Xeon 6975P-C).", "Our DFT code, HSE06 single point with band energies (12 atoms, 60 k-points, bands at 5 k-points): 46 s on 16 vCPUs (AMD EPYC).", "Our DFT code, r²SCAN single point with band energies (12 atoms, 5×5×5 k-mesh, bands at 4 k-points): 9 s on 4 vCPUs (AMD EPYC).", "Our DFT code, r²SCAN DFPT Γ-point phonons, permittivity and Born charges with their ground state (12 atoms, 105 k-points, further k-points of its own for the field's response): 44 s on 16 vCPUs (Intel Xeon).", "pydefect, finite-size charge corrections, 10 runs: 2 to 4 s each on 4 vCPUs (AMD EPYC), summing to 28 s.", "Its runs, timed or not, include those on the perfect crystal, and any on an element, but not those behind its hull of competing phases."]}}